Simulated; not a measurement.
{"material": "amorphous Hf₅₈Al₄₂ oxide", "family": "amorphous high-κ oxides", "design": {"base": "Al", "second": "Hf", "second_percent": 58, "third": null, "third_percent": 0, "fourth": null, "fourth_percent": 0, "nitrogen": 0}, "nominal_atomic_percent": {"Al": 15.05, "Hf": 20.79, "O": 64.16}, "method": "One cell of this glass, which learned potentials quenched from the melt and DFT then relaxed. One cell's values scatter about the glass's. Springs kept the hot anions from pairing. So fast a quench leaves more disorder than a real glass has, and the composition may really crystallise or unmix. VASP then calculated the cells in r²SCAN+rVV10 at one k-point, without spin. A cell counts as relaxed if no force is over 0.15 eV/Å. A learned potential proposes how the ions follow a strain or a field, and directions in which it slides are pinned. That can leave one cell's modulus a fifth too high. The moduli are Voigt's averages, an upper bound. Neighbours are counted within 1.32 times the cation's usual distance to its three nearest anions, and their means are over the cations. The mean bond length averages each kind of bond's median. The formation energy is from the elements' crystals and molecules, whose runs had their own cutoff and k-meshes, with no correction. The electrons' responses are plain r²SCAN's. The spectrum is of independent electrons on a finer mesh, with the empty bands raised by HSE06's shift. Tauc's line is fitted where α is 30,000 to 200,000 per cm, and no gap is given where it ends well below the cells' lowest transitions. The index is at 633 nm, from ε∞ in a finite field, with that spectrum's dispersion.", "check_against_measurements": {"summary": "Against measurements on dense films and bulk glasses of oxides and oxynitrides, this method's mean error, and its root-mean-square error in a change, were: density 1% low and 5% (45 cases); Young's modulus 18% low and 21% (29 cases); index 1% high and 3% (34 cases); dielectric constant κ 3% low and 37% (76 cases); Tauc gap 13% low and 23% (31 cases, and 1 with no value). Over amorphous materials of all sorts, they were 1% high and 2% for 50 bond lengths, and 1% high and 13% for 53 coordination numbers. No formation energy or thermal conductivity was compared.", "properties": {"density": {"bar": "met", "least_change_taken_as_resolved": "12%"}, "Young's modulus": {"bar": "missed, with an error in a change of 21% (23% among films), against a bar of 11% and 64% for predicting no change", "least_change_taken_as_resolved": "26%"}, "refractive index": {"bar": "missed, with an error in a change of 4.1% among films, against a bar of 3.5% and 19% for predicting no change", "least_change_taken_as_resolved": "7%"}, "dielectric constant κ": {"bar": "missed, with an error in a change of 37% (45% among films), against a bar of 15% and 90% for predicting no change", "least_change_taken_as_resolved": "57%"}, "Tauc gap": {"bar": "missed, with an error in a change of 23%, against a bar of 9% and 39% for predicting no change", "least_change_taken_as_resolved": "26%"}, "mean bond length": {"bar": "missed, with an error in a change of 2.7% among films, against a bar of 2% and 22% for predicting no change", "least_change_taken_as_resolved": "4%"}, "mean coordination number": {"bar": "missed, with an error in a change of 13% (15% among films), against a bar of 10% and 69% for predicting no change", "least_change_taken_as_resolved": "17%"}}}, "atoms_in_the_cell": {"Al": 16, "Hf": 21, "O": 66}, "density_g_per_cm3": 7.434, "youngs_modulus_gpa": 146.534, "mean_coordination": 5.784, "mean_bond_length_angstrom": 2.005, "formation_energy_ev_per_atom": -3.528, "bulk_modulus_gpa": 141.301, "shear_modulus_gpa": 55.206, "failures": [], "structure_from_the_learned_potential": {"cubic_cell_side_angstrom": 10.548, "positions_angstrom": {"Al": [[7.845, 9.119, 7.299], [4.384, 2.239, 8.594], [8.336, 0.812, 3.211], [3.197, 2.015, 0.842], [0.346, 3.008, 0.455], [4.641, 5.229, 8.219], [1.368, 2.051, 8.529], [0.133, 9.901, 7.113], [9.207, 0.63, 9.631], [1.742, 8.532, 4.222], [7.774, 3.14, 10.211], [3.623, 7.305, 9.389], [10.074, 2.545, 4.78], [6.202, 1.083, 0.776], [3.768, 6.122, 4.474], [8.001, 9.022, 0.899]], "Hf": [[9.356, 4.27, 7.319], [2.321, 3.765, 3.453], [5.121, 4.779, 0.616], [4.857, 3.191, 5.752], [7.499, 6.547, 9.295], [2.384, 0.795, 5.649], [10.033, 5.58, 4.166], [7.482, 1.524, 6.881], [7.219, 3.674, 2.836], [1.108, 5.632, 8.645], [1.922, 6.253, 1.391], [5.543, 9.621, 9.156], [0.711, 8.876, 10.479], [3.807, 9.206, 1.754], [4.838, 8.568, 5.898], [9.467, 5.595, 0.879], [6.515, 7.401, 2.783], [9.259, 8.741, 4.418], [6.982, 5.894, 5.694], [0.941, 0.461, 2.537], [5.009, 0.643, 3.804]], "O": [[2.787, 10.25, 3.553], [3.34, 4.518, 5.092], [0.926, 4.709, 0.064], [8.184, 6.995, 4.297], [9.649, 0.78, 2.053], [8.686, 4.755, 5.439], [7.361, 8.537, 8.929], [6.351, 2.969, 0.972], [0.713, 3.662, 8.185], [0.137, 1.641, 9.832], [8.92, 0.18, 7.911], [7.791, 1.339, 10.372], [9.529, 5.98, 9.406], [4.372, 8.432, 7.85], [7.994, 9.048, 2.68], [5.042, 7.676, 1.626], [9.238, 3.5, 0.681], [9.363, 9.634, 10.544], [4.365, 0.811, 1.614], [7.736, 5.629, 7.555], [2.37, 7.974, 2.414], [9.382, 8.756, 6.476], [6.706, 1.163, 2.611], [0.384, 7.269, 4.476], [4.214, 10.44, 5.688], [8.733, 2.555, 3.64], [5.829, 2.51, 7.448], [1.342, 9.58, 5.741], [0.617, 3.961, 4.73], [3.769, 3.523, 1.58], [8.629, 5.117, 2.688], [5.419, 6.438, 9.276], [1.787, 7.27, 9.882], [0.093, 5.842, 7.023], [5.348, 9.238, 3.595], [6.279, 4.139, 4.523], [3.069, 5.576, 2.965], [9.269, 2.44, 6.306], [6.182, 1.625, 5.148], [3.149, 7.657, 5.084], [1.88, 10.187, 0.913], [5.296, 5.067, 6.65], [0.684, 9.323, 8.64], [3.605, 2.173, 4.27], [4.686, 3.861, 9.302], [2.794, 2.037, 9.646], [6.767, 7.938, 6.332], [0.059, 7.244, 1.169], [1.557, 2.346, 1.662], [7.864, 7.229, 0.816], [7.27, 4.885, 10.398], [6.13, 5.387, 2.251], [3.344, 2.223, 7.051], [3.568, 6.002, 0.28], [6.473, 10.313, 7.325], [8.557, 0.083, 4.805], [0.926, 1.539, 4.328], [8.206, 3.009, 8.473], [5.434, 6.767, 4.507], [1.03, 0.975, 7.194], [0.656, 4.995, 2.485], [6.438, 9.808, 0.519], [3.931, 8.895, 10.243], [5.201, 1.003, 9.616], [3.062, 5.97, 8.157], [0.284, 9.345, 3.341]]}}, "structure_relaxed_by_dft": {"cubic_cell_side_angstrom": 10.536, "positions_angstrom": {"Al": [[7.862, 9.088, 7.416], [4.332, 2.185, 8.563], [8.516, 1.169, 2.757], [3.159, 2.083, 0.809], [0.131, 2.836, 0.694], [4.52, 5.16, 8.168], [1.306, 2.044, 8.538], [0.173, 9.882, 7.024], [9.155, 0.691, 9.712], [1.781, 8.469, 4.106], [7.696, 3.158, 10.186], [3.569, 7.249, 9.393], [10.008, 2.363, 4.636], [6.1, 1.057, 0.795], [3.725, 6.055, 4.465], [7.899, 8.899, 0.668]], "Hf": [[9.397, 4.111, 7.189], [2.409, 3.518, 3.522], [5.058, 4.792, 0.532], [4.943, 3.067, 5.709], [7.403, 6.499, 9.077], [2.494, 0.729, 5.598], [9.993, 5.585, 4.149], [7.478, 1.489, 7.063], [7.142, 3.923, 2.751], [0.982, 5.625, 8.647], [1.796, 6.176, 1.379], [5.526, 9.575, 9.176], [0.651, 8.866, 10.444], [3.6, 9.375, 1.666], [4.99, 8.417, 6.006], [9.334, 5.673, 0.842], [6.68, 7.415, 2.956], [9.299, 8.85, 4.234], [6.991, 5.78, 5.781], [0.891, 0.45, 2.63], [5.452, 0.237, 3.975]], "O": [[2.7, 10.164, 3.494], [3.443, 4.384, 5.057], [0.854, 4.631, 0.022], [8.104, 7.121, 4.491], [9.869, 1.318, 1.651], [8.645, 4.693, 5.356], [7.462, 8.575, 9.125], [6.282, 2.993, 1.054], [0.74, 3.642, 8.054], [0.077, 1.708, 9.791], [8.823, 0.165, 8.041], [7.701, 1.373, 10.429], [9.45, 6.075, 9.353], [4.309, 8.398, 7.925], [8.097, 8.891, 2.515], [5.197, 8.827, 2.719], [9.063, 3.611, 0.727], [9.351, 9.713, 0.111], [4.316, 0.852, 1.494], [7.709, 5.221, 7.579], [2.401, 7.899, 2.331], [9.232, 9.074, 6.28], [6.801, 0.96, 2.543], [0.301, 7.338, 4.429], [4.212, 10.206, 5.604], [8.694, 2.811, 3.441], [5.833, 2.506, 7.501], [1.247, 9.59, 5.561], [0.535, 3.913, 4.601], [3.729, 3.58, 1.596], [8.366, 5.504, 2.702], [5.32, 6.359, 9.238], [1.762, 7.244, 9.881], [10.536, 5.793, 6.953], [6.495, 9.281, 4.782], [6.248, 4.126, 4.474], [2.722, 5.506, 3.104], [9.187, 2.295, 6.181], [6.389, 1.529, 5.228], [3.174, 7.635, 5.049], [1.78, 10.248, 0.876], [5.255, 4.982, 6.647], [0.533, 9.161, 8.549], [3.815, 1.996, 4.263], [4.547, 3.815, 9.28], [2.764, 1.985, 9.591], [6.833, 7.557, 6.921], [10.535, 7.279, 1.065], [1.609, 2.349, 1.711], [7.681, 7.144, 0.701], [7.122, 4.858, 10.267], [5.882, 5.613, 2.198], [3.431, 2.093, 6.966], [3.587, 6.114, 0.421], [6.427, 10.182, 7.358], [9.424, 0.471, 4.102], [1.177, 1.69, 4.285], [8.301, 2.879, 8.498], [5.439, 6.731, 4.616], [1.098, 0.912, 7.189], [0.28, 5.085, 2.346], [6.377, 9.788, 0.502], [4.004, 8.735, 10.344], [5.178, 0.966, 9.563], [2.965, 5.921, 8.176], [0.301, 9.182, 2.971]]}}, "run_times": ["melt and quench on the learned potential PET-MAD-S 1.6 (with VASP's single points, to correct its pressure), 4 runs (98 to 103 atoms): 2,919 to 6,478 s each on 4 vCPUs (AMD EPYC, Intel Xeon).", "r²SCAN+rVV10 relaxation in VASP, 6 runs (98 to 103 atoms): 214 to 1,431 s each on 16 vCPUs (AMD EPYC, Intel Xeon).", "r²SCAN response to a field in VASP, 4 runs (98 to 103 atoms): 679 to 1,940 s each on 16 vCPUs (AMD EPYC).", "r²SCAN+rVV10 force constants in VASP, 4 runs (98 to 103 atoms): 515 to 835 s each on 16 vCPUs (AMD EPYC, Intel Xeon).", "r²SCAN+rVV10 elastic constants in VASP, 6 runs (98 to 103 atoms): 656 to 1,142 s each on 16 vCPUs (AMD EPYC, Intel Xeon).", "HSE06 levels in VASP, 4 runs (98 to 103 atoms): 139 to 243 s each on 16 vCPUs (AMD EPYC, Intel Xeon).", "r²SCAN optical spectrum in VASP, 4 runs (98 to 103 atoms): 424 to 606 s each on 16 vCPUs (AMD EPYC, Intel Xeon).", "melt and quench on the learned potential PET-MAD-S 1.6, 2 runs (103 atoms): 4,311 to 4,903 s each on 4 vCPUs (Intel Xeon)."]}